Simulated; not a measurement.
{"series": "A molecule breaks one of a surface atom's bonds (the proton's relay: none; the surface: Ge(110), with one H on each top Ge atom; the site: 1; the bond: to *GeH (a chain bond); the atom's end groups: F₂; the atom's bonds to the solid: 2; the earlier steps: 1 × HF)", "what_changes": "the etchant", "about": "These values are gathered from the members' own records, and the series may have further members that aren't given here. A pair of members is compared in the methods that have both. The methods disagree on it if two put it in opposite orders, each by more than any stated margin, and it's otherwise too close to tell if one is within that margin. Signs are counted likewise. A percentage is null where the mean size is within the margin. Agreement between methods doesn't show that they're right.", "quantities": [{"quantity": "the barrier from the lowest earlier minimum on the surface to the saddle, in eV", "methods_and_checks": ["Plane-wave PAW DFT on slabs in VASP 6.6.1, with no zero-point terms. A learned potential proposed the structures, r²SCAN+rVV10 converged them, and any other method is a single point on those. Where 17 saddles from the same search were set against experiments, mostly for small molecules on silicon and metals, r²SCAN+rVV10's energy from the gas was off by 0.38 eV on average (70% of their mean size), and too low in 16. Against seven measured activation energies of eliminations from silanes, halodisilanes and germanes in the gas, r²SCAN+rVV10 with zero-point terms was off by 0.18 eV on average (8%), and missed our mark on the changes between like reactions (0.28 eV off, or about 100% of their mean size). On those molecules ωB97M-V (7%) and CCSD(T) (5%) met our marks. The highest step of one atom's removal didn't predict the measured activation energies of eight whole etches of Si and SiO₂, and missed our mark. Three of those, all by halogens or their atoms, had a stage for which no path to a stable product was found, and the other five were off by 0.8 eV on average (about 80%). These checks, and any counts of repeated searches, are from calculations in our DFT code, another code. The quickest 26 of 28 steps that were searched afresh in both codes had the same sort of outcome, though in one a search found only a part of the path. Their r²SCAN+rVV10 barriers and other energies differed by a mean 0.018 eV (under 2%), and by at most 0.05 eV but for two reaction energies (0.13 and 0.28 eV), whose searches probably found different products. The other 2 weren't compared. RPBE has no dispersion term, so can put a state that dispersion binds, as it does a large adsorbed molecule, far too high. The methods' agreement is therefore also counted without it. A value “on a cluster” is a hybrid's on the slab, corrected to the named method on a cluster that is cut from it, and so isn't independent of that hybrid's."], "members": [{"member": "F₂", "note": "A path with no barrier was found. Earlier steps pressed their atoms into a tight place, and the value includes the relief of any strain there."}, {"member": "HCl", "note": "Earlier steps pressed their atoms into a tight place, and the value includes the relief of any strain there.", "r²SCAN+rVV10": 1.51, "HSE06-D3(BJ)": 1.71, "rev-vdW-DF2": 1.43, "RPBE": 1.67, "ωB97M-V on a cluster": 1.99}, {"member": "HF", "note": "Earlier steps pressed their atoms into a tight place, and the value includes the relief of any strain there.", "r²SCAN+rVV10": 1.52, "HSE06-D3(BJ)": 1.75, "rev-vdW-DF2": 1.48, "RPBE": 1.69, "ωB97M-V on a cluster": 1.85}, {"member": "H₂O", "note": "Earlier steps pressed their atoms into a tight place, and the value includes the relief of any strain there.", "r²SCAN+rVV10": 1.5, "HSE06-D3(BJ)": 1.64, "rev-vdW-DF2": 1.44, "RPBE": 1.77, "ωB97M-V on a cluster": 1.74}], "agreement": {"margin": 0.03, "all methods but RPBE and ωB97M-V on a cluster": {"on_each_member's_sign": {"agree": 3, "disagree": 0}, "on_each_pair's_order": {"agree": 0, "disagree": 0, "too_close_to_tell": 3}}, "all methods": {"on_each_member's_sign": {"agree": 3, "disagree": 0}, "on_each_pair's_order": {"agree": 0, "disagree": 3}}, "HSE06-D3(BJ) against r²SCAN+rVV10": {"on_each_member's_sign": {"agree": 3, "disagree": 0}, "on_each_pair's_order": {"agree": 0, "disagree": 0, "too_close_to_tell": 3}, "mean_difference": 0.19, "mean_absolute_difference_as_percent_of_the_mean_size": 12.6, "mean_absolute_difference_in_changes_between_members_as_percent_of_their_mean_size": null}, "rev-vdW-DF2 against r²SCAN+rVV10": {"on_each_member's_sign": {"agree": 3, "disagree": 0}, "on_each_pair's_order": {"agree": 0, "disagree": 0, "too_close_to_tell": 3}, "mean_difference": -0.06, "mean_absolute_difference_as_percent_of_the_mean_size": 4.0, "mean_absolute_difference_in_changes_between_members_as_percent_of_their_mean_size": null}, "RPBE against r²SCAN+rVV10": {"on_each_member's_sign": {"agree": 3, "disagree": 0}, "on_each_pair's_order": {"agree": 0, "disagree": 0, "too_close_to_tell": 3}, "mean_difference": 0.2, "mean_absolute_difference_as_percent_of_the_mean_size": 13.2, "mean_absolute_difference_in_changes_between_members_as_percent_of_their_mean_size": null}, "ωB97M-V on a cluster against r²SCAN+rVV10": {"on_each_member's_sign": {"agree": 3, "disagree": 0}, "on_each_pair's_order": {"agree": 0, "disagree": 0, "too_close_to_tell": 3}, "mean_difference": 0.35, "mean_absolute_difference_as_percent_of_the_mean_size": 23.2, "mean_absolute_difference_in_changes_between_members_as_percent_of_their_mean_size": null}}}, {"quantity": "the largest rise on the whole way from the reactants to the products, any desorption included, in eV", "methods_and_checks": ["Plane-wave PAW DFT on slabs in VASP 6.6.1, with no zero-point terms. A learned potential proposed the structures, r²SCAN+rVV10 converged them, and any other method is a single point on those. Where 17 saddles from the same search were set against experiments, mostly for small molecules on silicon and metals, r²SCAN+rVV10's energy from the gas was off by 0.38 eV on average (70% of their mean size), and too low in 16. Against seven measured activation energies of eliminations from silanes, halodisilanes and germanes in the gas, r²SCAN+rVV10 with zero-point terms was off by 0.18 eV on average (8%), and missed our mark on the changes between like reactions (0.28 eV off, or about 100% of their mean size). On those molecules ωB97M-V (7%) and CCSD(T) (5%) met our marks. The highest step of one atom's removal didn't predict the measured activation energies of eight whole etches of Si and SiO₂, and missed our mark. Three of those, all by halogens or their atoms, had a stage for which no path to a stable product was found, and the other five were off by 0.8 eV on average (about 80%). These checks, and any counts of repeated searches, are from calculations in our DFT code, another code. The quickest 26 of 28 steps that were searched afresh in both codes had the same sort of outcome, though in one a search found only a part of the path. Their r²SCAN+rVV10 barriers and other energies differed by a mean 0.018 eV (under 2%), and by at most 0.05 eV but for two reaction energies (0.13 and 0.28 eV), whose searches probably found different products. The other 2 weren't compared. RPBE has no dispersion term, so can put a state that dispersion binds, as it does a large adsorbed molecule, far too high. The methods' agreement is therefore also counted without it. A value “on a cluster” is a hybrid's on the slab, corrected to the named method on a cluster that is cut from it, and so isn't independent of that hybrid's."], "members": [{"member": "F₂", "note": "No saddle was found. Its own record lists a doubt. Earlier steps pressed their atoms into a tight place, and the value includes the relief of any strain there.", "r²SCAN+rVV10": 0.0}, {"member": "HCl", "note": "Earlier steps pressed their atoms into a tight place, and the value includes the relief of any strain there.", "r²SCAN+rVV10": 1.51, "HSE06-D3(BJ)": 1.71, "rev-vdW-DF2": 1.43, "RPBE": 1.67, "ωB97M-V on a cluster": 1.99}, {"member": "HF", "note": "Earlier steps pressed their atoms into a tight place, and the value includes the relief of any strain there.", "r²SCAN+rVV10": 1.52, "HSE06-D3(BJ)": 1.75, "rev-vdW-DF2": 1.48, "RPBE": 1.69, "ωB97M-V on a cluster": 1.85}, {"member": "H₂O", "note": "Earlier steps pressed their atoms into a tight place, and the value includes the relief of any strain there.", "r²SCAN+rVV10": 1.5, "HSE06-D3(BJ)": 1.64, "rev-vdW-DF2": 1.44, "RPBE": 1.77, "ωB97M-V on a cluster": 1.74}], "agreement": {"margin": 0.03, "all methods but RPBE and ωB97M-V on a cluster": {"on_each_member's_sign": {"agree": 3, "disagree": 0}, "on_each_pair's_order": {"agree": 0, "disagree": 0, "too_close_to_tell": 3}}, "all methods": {"on_each_member's_sign": {"agree": 3, "disagree": 0}, "on_each_pair's_order": {"agree": 0, "disagree": 3}}, "HSE06-D3(BJ) against r²SCAN+rVV10": {"on_each_member's_sign": {"agree": 3, "disagree": 0}, "on_each_pair's_order": {"agree": 0, "disagree": 0, "too_close_to_tell": 3}, "mean_difference": 0.19, "mean_absolute_difference_as_percent_of_the_mean_size": 12.6, "mean_absolute_difference_in_changes_between_members_as_percent_of_their_mean_size": null}, "rev-vdW-DF2 against r²SCAN+rVV10": {"on_each_member's_sign": {"agree": 3, "disagree": 0}, "on_each_pair's_order": {"agree": 0, "disagree": 0, "too_close_to_tell": 3}, "mean_difference": -0.06, "mean_absolute_difference_as_percent_of_the_mean_size": 4.0, "mean_absolute_difference_in_changes_between_members_as_percent_of_their_mean_size": null}, "RPBE against r²SCAN+rVV10": {"on_each_member's_sign": {"agree": 3, "disagree": 0}, "on_each_pair's_order": {"agree": 0, "disagree": 0, "too_close_to_tell": 3}, "mean_difference": 0.2, "mean_absolute_difference_as_percent_of_the_mean_size": 13.2, "mean_absolute_difference_in_changes_between_members_as_percent_of_their_mean_size": null}, "ωB97M-V on a cluster against r²SCAN+rVV10": {"on_each_member's_sign": {"agree": 3, "disagree": 0}, "on_each_pair's_order": {"agree": 0, "disagree": 0, "too_close_to_tell": 3}, "mean_difference": 0.35, "mean_absolute_difference_as_percent_of_the_mean_size": 23.2, "mean_absolute_difference_in_changes_between_members_as_percent_of_their_mean_size": null}}}, {"quantity": "the saddle's energy from the gas, in eV", "methods_and_checks": ["Plane-wave PAW DFT on slabs in VASP 6.6.1, with no zero-point terms. A learned potential proposed the structures, r²SCAN+rVV10 converged them, and any other method is a single point on those. Where 17 saddles from the same search were set against experiments, mostly for small molecules on silicon and metals, r²SCAN+rVV10's energy from the gas was off by 0.38 eV on average (70% of their mean size), and too low in 16. Against seven measured activation energies of eliminations from silanes, halodisilanes and germanes in the gas, r²SCAN+rVV10 with zero-point terms was off by 0.18 eV on average (8%), and missed our mark on the changes between like reactions (0.28 eV off, or about 100% of their mean size). On those molecules ωB97M-V (7%) and CCSD(T) (5%) met our marks. The highest step of one atom's removal didn't predict the measured activation energies of eight whole etches of Si and SiO₂, and missed our mark. Three of those, all by halogens or their atoms, had a stage for which no path to a stable product was found, and the other five were off by 0.8 eV on average (about 80%). These checks, and any counts of repeated searches, are from calculations in our DFT code, another code. The quickest 26 of 28 steps that were searched afresh in both codes had the same sort of outcome, though in one a search found only a part of the path. Their r²SCAN+rVV10 barriers and other energies differed by a mean 0.018 eV (under 2%), and by at most 0.05 eV but for two reaction energies (0.13 and 0.28 eV), whose searches probably found different products. The other 2 weren't compared. RPBE has no dispersion term, so can put a state that dispersion binds, as it does a large adsorbed molecule, far too high. The methods' agreement is therefore also counted without it. A value “on a cluster” is a hybrid's on the slab, corrected to the named method on a cluster that is cut from it, and so isn't independent of that hybrid's."], "members": [{"member": "F₂", "note": "A path with no barrier was found. Earlier steps pressed their atoms into a tight place, and the value includes the relief of any strain there."}, {"member": "HCl", "note": "Earlier steps pressed their atoms into a tight place, and the value includes the relief of any strain there.", "r²SCAN+rVV10": 1.22, "HSE06-D3(BJ)": 1.41, "rev-vdW-DF2": 1.15, "RPBE": 1.63, "ωB97M-V on a cluster": 1.75}, {"member": "HF", "note": "Earlier steps pressed their atoms into a tight place, and the value includes the relief of any strain there.", "r²SCAN+rVV10": 1.14, "HSE06-D3(BJ)": 1.43, "rev-vdW-DF2": 1.14, "RPBE": 1.53, "ωB97M-V on a cluster": 1.57}, {"member": "H₂O", "note": "Earlier steps pressed their atoms into a tight place, and the value includes the relief of any strain there.", "r²SCAN+rVV10": 1.17, "HSE06-D3(BJ)": 1.37, "rev-vdW-DF2": 1.16, "RPBE": 1.73, "ωB97M-V on a cluster": 1.44}], "agreement": {"margin": 0.03, "all methods but RPBE and ωB97M-V on a cluster": {"on_each_member's_sign": {"agree": 3, "disagree": 0}, "on_each_pair's_order": {"agree": 0, "disagree": 0, "too_close_to_tell": 3}}, "all methods": {"on_each_member's_sign": {"agree": 3, "disagree": 0}, "on_each_pair's_order": {"agree": 0, "disagree": 2, "too_close_to_tell": 1}}, "HSE06-D3(BJ) against r²SCAN+rVV10": {"on_each_member's_sign": {"agree": 3, "disagree": 0}, "on_each_pair's_order": {"agree": 1, "disagree": 0, "too_close_to_tell": 2}, "mean_difference": 0.227, "mean_absolute_difference_as_percent_of_the_mean_size": 19.3, "mean_absolute_difference_in_changes_between_members_as_percent_of_their_mean_size": 125.0}, "rev-vdW-DF2 against r²SCAN+rVV10": {"on_each_member's_sign": {"agree": 3, "disagree": 0}, "on_each_pair's_order": {"agree": 0, "disagree": 0, "too_close_to_tell": 3}, "mean_difference": -0.0267, "mean_absolute_difference_as_percent_of_the_mean_size": 2.3, "mean_absolute_difference_in_changes_between_members_as_percent_of_their_mean_size": 87.5}, "RPBE against r²SCAN+rVV10": {"on_each_member's_sign": {"agree": 3, "disagree": 0}, "on_each_pair's_order": {"agree": 1, "disagree": 1, "too_close_to_tell": 1}, "mean_difference": 0.453, "mean_absolute_difference_as_percent_of_the_mean_size": 38.5, "mean_absolute_difference_in_changes_between_members_as_percent_of_their_mean_size": 212.5}, "ωB97M-V on a cluster against r²SCAN+rVV10": {"on_each_member's_sign": {"agree": 3, "disagree": 0}, "on_each_pair's_order": {"agree": 2, "disagree": 0, "too_close_to_tell": 1}, "mean_difference": 0.41, "mean_absolute_difference_as_percent_of_the_mean_size": 34.8, "mean_absolute_difference_in_changes_between_members_as_percent_of_their_mean_size": 325.0}}}, {"quantity": "the reaction energy, in eV", "methods_and_checks": ["Plane-wave PAW DFT on slabs in VASP 6.6.1, with no zero-point terms. A learned potential proposed the structures, r²SCAN+rVV10 converged them, and any other method is a single point on those. Where 17 saddles from the same search were set against experiments, mostly for small molecules on silicon and metals, r²SCAN+rVV10's energy from the gas was off by 0.38 eV on average (70% of their mean size), and too low in 16. Against seven measured activation energies of eliminations from silanes, halodisilanes and germanes in the gas, r²SCAN+rVV10 with zero-point terms was off by 0.18 eV on average (8%), and missed our mark on the changes between like reactions (0.28 eV off, or about 100% of their mean size). On those molecules ωB97M-V (7%) and CCSD(T) (5%) met our marks. The highest step of one atom's removal didn't predict the measured activation energies of eight whole etches of Si and SiO₂, and missed our mark. Three of those, all by halogens or their atoms, had a stage for which no path to a stable product was found, and the other five were off by 0.8 eV on average (about 80%). These checks, and any counts of repeated searches, are from calculations in our DFT code, another code. The quickest 26 of 28 steps that were searched afresh in both codes had the same sort of outcome, though in one a search found only a part of the path. Their r²SCAN+rVV10 barriers and other energies differed by a mean 0.018 eV (under 2%), and by at most 0.05 eV but for two reaction energies (0.13 and 0.28 eV), whose searches probably found different products. The other 2 weren't compared. RPBE has no dispersion term, so can put a state that dispersion binds, as it does a large adsorbed molecule, far too high. The methods' agreement is therefore also counted without it. A value “on a cluster” is a hybrid's on the slab, corrected to the named method on a cluster that is cut from it, and so isn't independent of that hybrid's."], "members": [{"member": "F₂", "note": "Its own record lists a doubt. Earlier steps pressed their atoms into a tight place, and the value includes the relief of any strain there. It's to the lowest product found. The path's own is -5.92 eV in r²SCAN+rVV10.", "r²SCAN+rVV10": -6.23, "HSE06-D3(BJ)": -5.96, "rev-vdW-DF2": -5.81, "RPBE": -5.06}, {"member": "HCl", "note": "Earlier steps pressed their atoms into a tight place, and the value includes the relief of any strain there. It's to the lowest product found. The path's own is +0.31 eV in r²SCAN+rVV10.", "r²SCAN+rVV10": 0.04, "HSE06-D3(BJ)": 0.11, "rev-vdW-DF2": 0.11, "RPBE": 0.73}, {"member": "HF", "note": "Earlier steps pressed their atoms into a tight place, and the value includes the relief of any strain there.", "r²SCAN+rVV10": 0.01, "HSE06-D3(BJ)": 0.2, "rev-vdW-DF2": 0.15, "RPBE": 0.61, "ωB97M-V on a cluster": 0.05}, {"member": "H₂O", "note": "Earlier steps pressed their atoms into a tight place, and the value includes the relief of any strain there.", "r²SCAN+rVV10": 0.31, "HSE06-D3(BJ)": 0.46, "rev-vdW-DF2": 0.43, "RPBE": 1.0, "ωB97M-V on a cluster": 0.34}], "agreement": {"margin": 0.03, "all methods but RPBE and ωB97M-V on a cluster": {"on_each_member's_sign": {"agree": 3, "disagree": 0, "too_close_to_tell": 1}, "on_each_pair's_order": {"agree": 5, "disagree": 0, "too_close_to_tell": 1}}, "all methods": {"on_each_member's_sign": {"agree": 3, "disagree": 0, "too_close_to_tell": 1}, "on_each_pair's_order": {"agree": 5, "disagree": 1}}, "HSE06-D3(BJ) against r²SCAN+rVV10": {"on_each_member's_sign": {"agree": 3, "disagree": 0, "too_close_to_tell": 1}, "on_each_pair's_order": {"agree": 5, "disagree": 0, "too_close_to_tell": 1}, "mean_difference": 0.17, "mean_absolute_difference_as_percent_of_the_mean_size": 10.3, "mean_absolute_difference_in_changes_between_members_as_percent_of_their_mean_size": 3.3}, "rev-vdW-DF2 against r²SCAN+rVV10": {"on_each_member's_sign": {"agree": 3, "disagree": 0, "too_close_to_tell": 1}, "on_each_pair's_order": {"agree": 5, "disagree": 0, "too_close_to_tell": 1}, "mean_difference": 0.188, "mean_absolute_difference_as_percent_of_the_mean_size": 11.4, "mean_absolute_difference_in_changes_between_members_as_percent_of_their_mean_size": 5.4}, "RPBE against r²SCAN+rVV10": {"on_each_member's_sign": {"agree": 3, "disagree": 0, "too_close_to_tell": 1}, "on_each_pair's_order": {"agree": 5, "disagree": 0, "too_close_to_tell": 1}, "mean_difference": 0.788, "mean_absolute_difference_as_percent_of_the_mean_size": 47.8, "mean_absolute_difference_in_changes_between_members_as_percent_of_their_mean_size": 8.7}, "ωB97M-V on a cluster against r²SCAN+rVV10": {"on_each_member's_sign": {"agree": 1, "disagree": 0, "too_close_to_tell": 1}, "on_each_pair's_order": {"agree": 1, "disagree": 0}, "mean_difference": 0.035, "mean_absolute_difference_as_percent_of_the_mean_size": 21.9, "mean_absolute_difference_in_changes_between_members_as_percent_of_their_mean_size": 3.3}}}, {"quantity": "the adsorption energy, in eV", "methods_and_checks": ["Plane-wave PAW DFT on slabs in VASP 6.6.1, with no zero-point terms. A learned potential proposed the structures, r²SCAN+rVV10 converged them, and any other method is a single point on those. Where 17 saddles from the same search were set against experiments, mostly for small molecules on silicon and metals, r²SCAN+rVV10's energy from the gas was off by 0.38 eV on average (70% of their mean size), and too low in 16. Against seven measured activation energies of eliminations from silanes, halodisilanes and germanes in the gas, r²SCAN+rVV10 with zero-point terms was off by 0.18 eV on average (8%), and missed our mark on the changes between like reactions (0.28 eV off, or about 100% of their mean size). On those molecules ωB97M-V (7%) and CCSD(T) (5%) met our marks. The highest step of one atom's removal didn't predict the measured activation energies of eight whole etches of Si and SiO₂, and missed our mark. Three of those, all by halogens or their atoms, had a stage for which no path to a stable product was found, and the other five were off by 0.8 eV on average (about 80%). These checks, and any counts of repeated searches, are from calculations in our DFT code, another code. The quickest 26 of 28 steps that were searched afresh in both codes had the same sort of outcome, though in one a search found only a part of the path. Their r²SCAN+rVV10 barriers and other energies differed by a mean 0.018 eV (under 2%), and by at most 0.05 eV but for two reaction energies (0.13 and 0.28 eV), whose searches probably found different products. The other 2 weren't compared. RPBE has no dispersion term, so can put a state that dispersion binds, as it does a large adsorbed molecule, far too high. The methods' agreement is therefore also counted without it. A value “on a cluster” is a hybrid's on the slab, corrected to the named method on a cluster that is cut from it, and so isn't independent of that hybrid's."], "members": [{"member": "HCl", "note": "Earlier steps pressed their atoms into a tight place, and the value includes the relief of any strain there.", "r²SCAN+rVV10": -0.29, "HSE06-D3(BJ)": -0.3, "rev-vdW-DF2": -0.27, "RPBE": -0.04, "ωB97M-V on a cluster": -0.24}, {"member": "HF", "note": "Earlier steps pressed their atoms into a tight place, and the value includes the relief of any strain there.", "r²SCAN+rVV10": -0.38, "HSE06-D3(BJ)": -0.33, "rev-vdW-DF2": -0.34, "RPBE": -0.16, "ωB97M-V on a cluster": -0.28}, {"member": "H₂O", "note": "Earlier steps pressed their atoms into a tight place, and the value includes the relief of any strain there.", "r²SCAN+rVV10": -0.33, "HSE06-D3(BJ)": -0.27, "rev-vdW-DF2": -0.28, "RPBE": -0.04, "ωB97M-V on a cluster": -0.3}], "agreement": {"margin": 0.03, "all methods but RPBE and ωB97M-V on a cluster": {"on_each_member's_sign": {"agree": 3, "disagree": 0}, "on_each_pair's_order": {"agree": 1, "disagree": 0, "too_close_to_tell": 2}}, "all methods": {"on_each_member's_sign": {"agree": 3, "disagree": 0}, "on_each_pair's_order": {"agree": 0, "disagree": 0, "too_close_to_tell": 3}}, "HSE06-D3(BJ) against r²SCAN+rVV10": {"on_each_member's_sign": {"agree": 3, "disagree": 0}, "on_each_pair's_order": {"agree": 1, "disagree": 0, "too_close_to_tell": 2}, "mean_difference": 0.0333, "mean_absolute_difference_as_percent_of_the_mean_size": 12.0, "mean_absolute_difference_in_changes_between_members_as_percent_of_their_mean_size": 77.8}, "rev-vdW-DF2 against r²SCAN+rVV10": {"on_each_member's_sign": {"agree": 3, "disagree": 0}, "on_each_pair's_order": {"agree": 2, "disagree": 0, "too_close_to_tell": 1}, "mean_difference": 0.0367, "mean_absolute_difference_as_percent_of_the_mean_size": 11.0, "mean_absolute_difference_in_changes_between_members_as_percent_of_their_mean_size": 33.3}, "RPBE against r²SCAN+rVV10": {"on_each_member's_sign": {"agree": 3, "disagree": 0}, "on_each_pair's_order": {"agree": 2, "disagree": 0, "too_close_to_tell": 1}, "mean_difference": 0.253, "mean_absolute_difference_as_percent_of_the_mean_size": 76.0, "mean_absolute_difference_in_changes_between_members_as_percent_of_their_mean_size": 77.8}, "ωB97M-V on a cluster against r²SCAN+rVV10": {"on_each_member's_sign": {"agree": 3, "disagree": 0}, "on_each_pair's_order": {"agree": 2, "disagree": 0, "too_close_to_tell": 1}, "mean_difference": 0.06, "mean_absolute_difference_as_percent_of_the_mean_size": 18.0, "mean_absolute_difference_in_changes_between_members_as_percent_of_their_mean_size": 77.8}}}]}